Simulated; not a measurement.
{"formula": "Li2ScBr5", "space_group": "Cm", "property": "band gap", "method": {"name": "HSE06, without phonons or spin–orbit coupling, but for the values that name the coupling", "program": "dft"}, "notes": ["HSE06's band edges were sought on its k-mesh, at points where the ground state's bands lie at or near their edges, and where its own levels pointed to a narrower gap. So a place that symmetry doesn't fix is usually taken from those bands, and is only rough.", "Coordinates of k are in the reciprocal axes of the conventional cell."], "values": {"band_gap_eV": 4.62, "gap_type": "indirect", "valence_top_at": "Γ", "conduction_bottom_at": "zone-boundary point k = (1, 0, −0.5)", "least_direct_gap_eV": 4.75, "least_direct_gap_at": "near k = (0.74, 0.32, −0.57)", "band_gap_with_spin_orbit_eV": 4.55}, "structure": {"cell": {"a": 11.054, "b": 8.194, "c": 6.638, "beta": 118.85}, "sites": [["Li", "4b", 0, 0.2218, 0], ["Sc", "2a", 0.1974, 0, 0.7672], ["Br", "2a", 0.0996, 0, 0.3272], ["Br", "2a", 0.444, 0, 0.7992], ["Br", "2a", 0.9394, 0, 0.6924], ["Br", "4b", 0.2605, 0.2536, 0.0164]], "relaxed_in": "r²SCAN+rVV10", "starting_structure": "a calculated one from the Alexandria database"}, "ground_state": {"method": "r²SCAN+rVV10", "program": "dft", "energy_above_hull_meV_per_atom": 115, "band_gap_eV": 3.66, "magnetic_order": "none"}, "notes_on_the_results": {"notes": ["The gap with spin–orbit coupling is HSE06's, less the 0.07 eV that the coupling takes from the gap in r²SCAN on this structure."], "on_the_method": {"known_error": "In our tests on ten ionic halides to which it gave 4 to 6 eV, HSE06 was 1.1 to 2.6 eV narrower than the measured band gap."}}, "run_times": {"this_property": ["HSE06 single point with band energies (8 atoms, 3×3×3 k-mesh, bands at 8 k-points): 11 s on 16 vCPUs (Intel Xeon).", "r²SCAN single point, 2 runs (8 atoms): 7 s (36 k-points) and 24 s (144 k-points) on 4 vCPUs (Intel Xeon).", "r²SCAN single point with band energies, 3 runs (8 atoms, 36 k-points): from 15 s (bands at 15 k-points) to 21 s (bands at 87 k-points) on 4 vCPUs (Intel Xeon), summing to 55 s.", "r²SCAN+SOC single point with band energies (8 atoms, 36 k-points, with a search for the band edges over many further k-points): 19 s on 16 vCPUs (Intel Xeon).", "Together these used 14 vCPU-minutes.", "Of these, the runs added for a study of the band edges with spin–orbit coupling (methods run: r²SCAN, r²SCAN+SOC) used 11 vCPU-minutes.", "A calculation may also rest on runs that weren't added for it."]}}